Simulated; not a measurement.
{"formula": "BeMoN2", "space_group": "P6_3mc", "property": "spin–orbit splittings at the band edges", "method": {"name": "r²SCAN with spin–orbit coupling", "program": "dft", "known_error": "In our tests on 11 semiconductors with no atom heavier than tellurium, r²SCAN's split-off energies were typically 5% under the measured ones (in Carrier and Wei, arXiv:cond-mat/0403409), while its gaps are usually too narrow, and its spin splittings have had only one test against measurement (Sakano et al., arXiv:1205.3005)."}, "notes": ["The bands, and so the gap, were made self-consistent with spin–orbit coupling, with no atom moved.", "Coordinates of k are in the reciprocal axes of the conventional cell."], "caution": "The crystal's structure or ground state is in some doubt; see the notes after the results.", "values": {"r²SCAN_gap_without_the_coupling_eV": 0.97, "r²SCAN_gap_with_the_coupling_eV": 0.95, "valence_top_at": "Γ", "conduction_bottom_at": "near k = (0.16, 0.16, 0)", "valence_spin_splitting_meV": 0, "valence_spin_splitting_coefficient_α_eV_Å": 0.1, "conduction_spin_splitting_meV": 27}, "structure": {"cell": {"a": 2.83, "c": 10.313}, "sites": [["Be", "2b", "1/3", "2/3", 0], ["Mo", "2b", "1/3", "2/3", 0.2238], ["N", "2b", "1/3", "2/3", 0.5867], ["N", "2b", "1/3", "2/3", 0.8439]], "relaxed_in": "r²SCAN", "starting_structure": "a guess, made by putting other elements into another crystal's structure, and relaxing or resizing it with learned potentials"}, "ground_state": {"method": "r²SCAN", "program": "dft", "energy_above_hull_meV_per_atom": 49, "magnetic_order": "none"}, "notes_on_the_results": {"notes": ["Without the coupling, neither edge is a threefold level that lies clear of the other bands, so no split-off energy is given.", "Spins at the valence edge: the band's two branches lie within 1 meV of each other. Near Γ they part by 2αk, with a linear coefficient α of 0.10 eV Å across [0 0 1] and next to nothing along it. The spins circle round the point at right angles to k, in Rashba's pattern. Their component along any one axis makes up at most 50% of their squared length, with each direction of k weighted by its splitting squared. Rashba's pattern makes up 100% of the spins' squared length, with the same weights.", "Spins at the conduction edge: the band's two branches lie 27 meV apart. The edge is a valley away from the k-points at which time reversal makes them meet, so it has no linear coefficient.", "The remaining notes are on the crystal's structure and ground state.", "The crystal lies 49 meV per atom above another structure of this formula, one from our own calculations in space group P6_3mc too but with its atoms arranged differently.", "At its size, the gap in r²SCAN is typically 20 to 40% too narrow, by our tests, and can be under half the real one."]}, "run_times": {"this_property": ["r²SCAN+SOC single point with band energies (8 atoms, 300 k-points, with a search for the band edges over many further k-points): 8 s on 16 vCPUs (Intel Xeon)."]}}